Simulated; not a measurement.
{"formula": "MgMnSi2O6", "space_group": "C2/c", "property": "band gap and magnetic moments under pressure", "method": {"name": "r²SCAN+U (U = 1.7 eV on Mn), from cells of slightly less and more volume with the shape and atoms relaxed, at 0 K", "program": "dft", "known_error": "In our tests of r²SCAN on nine mostly stiff crystals without moments, the gap's dE/d ln V was on average 1.0 eV from the measured one and its dE/dP 7 meV per GPa, though a soft crystal's error per GPa can be many times that, and those tests say nothing of a magnet's slopes."}, "notes": ["The remaining notes are on the crystal's structure and ground state.", "In our tests on oxides of divalent Mn or Ni, the gap in r²SCAN with a U was mostly too narrow, by up to 1.8 eV.", "r²SCAN+U can choose the wrong magnetic order, or give one to a crystal that really has none."], "caution": "Some of these results are doubtful; see the notes after them.", "values": {"gap_slope_with_pressure_meV_per_GPa": null, "gap_slope_with_log_volume_eV": null, "least_direct_gap_slope_with_log_volume_eV": 0.85, "log_moment_slope_with_log_volume": 0.07, "hydrostatic_bulk_modulus_GPa": 101}, "structure": {"cell": {"a": 10.208, "b": 8.99, "c": 5.394, "beta": 112.45}, "sites": [["Mg", "4e", 0, 0.2588, 0.25], ["Mn", "4e", 0, 0.8977, 0.25], ["Si", "8f", 0.2065, 0.4125, 0.6916], ["O", "8f", 0.1193, 0.2608, 0.6426], ["O", "8f", 0.1225, 0.0979, 0.1764], ["O", "8f", 0.1542, 0.5261, 0.8768]], "relaxed_in": "r²SCAN+U (U = 1.7 eV on Mn)", "starting_structure": "a calculated one from the Materials Project"}, "ground_state": {"method": "r²SCAN+U", "program": "dft", "energy_above_hull_meV_per_atom": 33, "band_gap_eV": 3.53, "magnetic_order": "antiferromagnetic"}, "notes_on_the_results": {"notes": ["With 2% less and more volume (steps of 0.02 in ln V), and the shape and atoms relaxed, in the same magnetic order, the pressure changes by +2.21 and −1.84 GPa, which is a bulk modulus of 101 GPa. Each 1% of volume changes a by 0.25%, b by 0.54% and c by 0.28%, and the angles too.", "The r²SCAN+U gap changes by −41 meV when squeezed and by +11 meV when stretched. Those make no single slope. The squeezed side alone gives a dE/d ln V of 2.04 eV and the stretched side 0.56, and neither counts as a result.", "The least direct gap changes by −18 meV when squeezed and by +16 meV when stretched, so its dE/d ln V is 0.85 eV and its dE/dP is −8.4 meV per GPa.", "The integral of the spin density's size, which is 0.49 μB per atom, changes by −0.15% when squeezed and by +0.14% when stretched, so d ln m/d ln V is 0.07.", "A slope of under 1 eV in the volume is within the method's error, so even its sign is unsure.", "The remaining notes are on the crystal's structure and ground state.", "The crystal lies 33 meV per atom above another structure of this formula, one from the Materials Project in space group Pbca."]}, "run_times": {"this_property": ["r²SCAN+U relaxation in a fixed cell, 7 runs (20 atoms, 175 k-points, spin-polarised): from 48 s to 72 s (both of those: 6 steps) on 16 vCPUs (AMD EPYC), summing to 7.0 min.", "r²SCAN+U single point with band energies, 3 runs (20 atoms, 175 k-points, bands at 59 k-points, spin-polarised): 30 to 33 s each on 16 vCPUs (AMD EPYC), summing to 94 s.", "Together these used 2.3 vCPU-hours."]}}